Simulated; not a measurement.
{"formula": "NbMn4Al", "space_group": "F-43m", "property": "a calculation that gave no result", "of": {"calculation": "magnetocrystalline anisotropy", "settings": {"functional": "r2SCAN", "self-consistent": false}}, "method": {"name": "magnetocrystalline anisotropy, for the crystal as relaxed in r²SCAN", "program": "dft"}, "notes": ["The remaining notes are on the crystal's structure and ground state.", "r²SCAN can give a metal moments that are too large, or that the real one lacks, and can choose the wrong order."], "caution": "The crystal's structure or ground state is in some doubt; see the notes after the results.", "structure": {"cell": {"a": 6.858}, "sites": [["Nb", "4a", 0, 0, 0], ["Mn", "16e", 0.6236, 0.6236, 0.6236], ["Al", "4c", 0.25, 0.25, 0.25]], "relaxed_in": "r²SCAN", "starting_structure": "a calculated one from the Alexandria database"}, "ground_state": {"method": "r²SCAN", "program": "dft", "energy_above_hull_meV_per_atom": 86, "magnetic_order": "antiferromagnetic"}, "notes_on_the_results": {"notes": ["The anisotropy is not settled, since the spins' response to spin–orbit coupling comes out unstable. An unstable response may be the method's fault, or the calculated collinear order may be no minimum.", "The remaining notes are on the crystal's structure and ground state.", "In its magnetic order, a distortion strains the crystal by up to 0.6% and shifts atoms by up to 0.04 Å, which is averaged out in the structure that is given."]}, "run_times": {"this_calculation": ["r²SCAN single point with force-theorem magnetic anisotropy, stopped by an error, 3 runs (12 atoms, 256 k-points, spin-polarised): 63 s to 1.9 min each on 16 vCPUs (Intel Xeon), summing to 4.6 min."]}}